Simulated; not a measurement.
{"material": "amorphous Ge₃₄Se₄₃Te₂₃", "nominal_atomic_percent": {"Ge": 34.0, "Se": 43.0, "Te": 23.0}, "how_its_cells_were_made": "A learned potential (a NEP) cooled 6 melts of about 100 atoms (starting temperature 1200 K) at 0.7 K/ps, under 0.3 GPa, and another, PET-MAD, annealed them. VASP, in r²SCAN+rVV10 without spin, then relaxed each glass's atoms and volume at 0 K. The melts were cooled under a load, which was chosen to bring six trial glasses near their measured densities. So fast a quench leaves more disorder than a real glass has, and the composition may really crystallise or unmix.", "cells": 6, "density": {"method": "The volume that VASP's r²SCAN+rVV10 gave after the learned potential's quench.", "known_error": "It was about 4% under the measured density in 32 chalcogenide glasses and films.", "g_per_cm3": 4.7}, "thermal_conductivity": {"method": "Calculated by the harmonic theory of Allen and Feldman, in r²SCAN+rVV10 without spin, by our plane-wave PAW DFT code. That relaxed each cell's atoms again at its volume, to 0.003 eV/Å, and found its force constants by perturbation theory, at 300 eV and Γ. They were interpolated to 4×4×4 wavevectors, with the long-ranged forces of the Born charges. A mode's diffusivity sums its couplings to the others by the heat flux, and we gave that sum's delta function a Gaussian's standard deviation of 0.36 to 0.37 meV, which is four spacings of the lower half of the modes. The modes have Bose–Einstein statistics, and the structure is frozen at every temperature. Anharmonicity, the long free paths of sound waves, any electrons' heat and a film's interfaces are left out.", "known_error": "It usually reads low, and it failed its check on changes. For about 35 chalcogenide glasses and films at room temperature, it gave a median of about 0.75 of the measured value, and 0.6 to 1.15 for eight in ten. Most bulk selenides read about 0.7, as did Ge₂Sb₂Te₅, the best-measured film, while one laboratory's films and two Te-rich glasses mostly read high. It followed the changes among bulk Ge–Ga–Se glasses, but among like tellurides it did worse than assuming none. Other temperatures are unchecked, and many such glasses soften or crystallise below 600 K.", "numerical_tests": "In tests on about ten chalcogenide cells, another k-point moved the value at 300 K by up to 4%, and the recommended 500 eV by about 1% at most. Leaving out the Born charges' forces lowered it by 2 to 6%. VASP's force constants, with our own sum, gave 7% more in one cell. Twice the atoms moved GeSe₂'s by −1 ± 3%.", "at_300_k_w_per_m_k": 0.139, "its_standard_error_over_the_cells": 0.002, "by_cell_at_300_k_w_per_m_k": {"1": 0.134, "2": 0.138, "3": 0.137, "4": 0.14, "5": 0.146, "6": 0.139}, "thermal_diffusivity_at_300_k_mm2_per_s": 0.11, "by_temperature_w_per_m_k": {"100 K": 0.127, "150 K": 0.134, "200 K": 0.137, "250 K": 0.138, "300 K": 0.139, "400 K": 0.14, "500 K": 0.14, "600 K": 0.141}}, "minimum_thermal_conductivity": {"method": "Cahill and Pohl's formula, for comparison, with the speeds of sound from Voigt's averages of VASP's r²SCAN+rVV10 elastic constants. For those a learned potential proposed how the ions follow a strain.", "known_error": "It reads high. For about 35 chalcogenides, the value at 300 K was a median 1.3 times the measured one, and 1.1 to 2.1 for eight in ten. Such cells' Young's moduli average about 14% under the measured ones, so the speeds are probably a little low.", "longitudinal_and_transverse_speeds_km_per_s": [2.3, 1.26], "at_300_k_w_per_m_k": 0.27, "at_high_temperature_w_per_m_k": 0.27}, "thermodynamics": {"method": "Our harmonic sums over the same r²SCAN+rVV10 modes of our DFT code, at constant volume.", "known_error": "They weren't checked against measurements. They leave out anharmonicity, expansion, the glass transition and the configurational entropy.", "heat_capacity_j_per_g_k": {"100 K": 0.201, "150 K": 0.237, "200 K": 0.255, "250 K": 0.264, "300 K": 0.27, "400 K": 0.276, "500 K": 0.278, "600 K": 0.28}, "vibrational_entropy_at_300_k_j_per_k_and_mole_of_atoms": 42.1, "zero_point_energy_mev_per_atom": 25.7}, "vibrations": {"method": "Our sums over the same harmonic r²SCAN+rVV10 modes and Allen–Feldman diffusivities of our DFT code, with the cells pooled. A participation ratio is 1 where all atoms share a mode's energy equally.", "known_error": "They weren't checked against measurements. In four cells of various glasses, VASP's wavenumbers agreed within about 5 cm⁻¹ (root mean square). So small a cell describes the lowest band poorly, and overstates a localised mode's participation ratio.", "columns": ["per cent of the modes", "their mean diffusivity in mm²/s", "per cent of the conductivity at 300 K", "their mean participation ratio at Γ", "per cent of the infrared intensity at Γ, by the Born charges of every cell"], "by_wavenumber_per_cm": {"0 to 20": [2.4, 0.495, 11.2, 0.4, 0.3], "20 to 40": [8.8, 0.28, 23.5, 0.41, 1.0], "40 to 60": [11.5, 0.197, 21.7, 0.44, 2.1], "60 to 80": [12.5, 0.152, 17.9, 0.45, 3.6], "80 to 100": [10.6, 0.109, 10.9, 0.42, 3.9], "100 to 120": [7.3, 0.077, 5.2, 0.32, 4.1], "120 to 140": [4.3, 0.04, 1.6, 0.23, 3.1], "140 to 160": [3.8, 0.017, 0.6, 0.14, 4.2], "160 to 180": [5.3, 0.02, 1.0, 0.14, 5.3], "180 to 200": [5.0, 0.016, 0.7, 0.11, 6.7], "200 to 220": [4.4, 0.016, 0.6, 0.09, 8.4], "220 to 240": [5.3, 0.023, 1.1, 0.12, 15.0], "240 to 260": [5.8, 0.033, 1.6, 0.15, 19.8], "260 to 280": [5.3, 0.029, 1.3, 0.13, 10.4], "280 to 300": [5.3, 0.018, 0.8, 0.11, 7.7], "300 to 320": [2.4, 0.015, 0.3, 0.08, 4.2], "320 to 340": [0.2, 0.001, 0.0, 0.03, 0.3]}}, "dielectric_response": {"method": "Perturbation theory in r²SCAN+rVV10 by our DFT code, on one shifted k-point, with the ions' part from the harmonic modes at Γ. One soft mode can dominate that part in a cell, so these are medians over every cell.", "known_error": "These weren't checked against measurements, and defect levels in a quenched cell's gap can inflate them. In 99 chalcogenide cells the electronic constant was a median 6% above that of a method in VASP, and the static one 9%. In every cell, the program warned that the k-points may be too few for this response.", "electronic_dielectric_constant": 9.29, "static_dielectric_constant": 14.5, "mean_born_charges_e": {"Ge": 2.25, "Se": -1.45, "Te": -0.59}}, "run_times": ["r²SCAN+rVV10 relaxation, perturbation theory with a field and Allen–Feldman sums in our DFT code, 6 runs (100 atoms): 1,031 to 1,320 s each on 16 vCPUs (AMD EPYC)."]}